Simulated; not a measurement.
{"formula": "KHfPS5", "space_group": "C2/m", "property": "relaxed structure and formation energy", "method": {"name": "r²SCAN+rVV10", "program": "dft"}, "notes": ["A learned potential took the relaxation's first steps, and DFT finished it. No distortion of lower symmetry was looked for, except any that an order of spins or orbitals brings, so the crystal may be unstable against one.", "The values with spin–orbit coupling rest on a further run, with no atom moved. All the others leave it out.", "The hull is built from a list of measured and predicted phases of these elements, in the same method. Most of those were relaxed by a learned potential and then loosely by DFT, which in a few left the potential's cell as it was.", "In our tests the cohesive energies of 22 transition metals missed by 0.4 eV per atom on average, and a compound carries its elements' errors in proportion.", "A label such as S1 counts that element's sites, in the structure's order.", "The formation energy is relative to bcc K, hcp Hf, black P (measured enthalpies usually start from red P or else from white P, which lies higher) and orthorhombic S₈.", "Our list of phases has no other structure of this formula, so none was compared.", "The gap in r²SCAN+rVV10 is typically 20 to 30% too narrow, by our tests."], "values": {"formation_energy_eV_per_atom": -1.187, "energy_above_hull_meV_per_atom": 0, "cohesive_energy_eV_per_atom": 4.5, "band_gap_eV": 2.32, "gap_is_direct": false, "least_direct_gap_eV": 2.44, "density_g_per_cm3": 3.31, "volume_Å3_per_atom": 25.66, "magnetic_order": "none", "formation_energy_with_spin_orbit_eV_per_atom": -1.186, "band_gap_with_spin_orbit_eV": 2.32, "least_direct_gap_with_spin_orbit_eV": 2.44, "dimensions_of_bonding": 3, "is_polar": false, "nearest_neighbours_Å": {"P–S": 1.98, "Hf–S": 2.42, "K–S": 3.18}, "neighbours": {"K": "8 S at 3.18 to 3.71 Å [2 more S at 4.27 Å]", "Hf": "6 S (2 at 2.42, 2 at 2.55 and 2 at 2.70 Å) [HfS₆ octahedron, uneven bonds, angles 78 to 102°]", "P": "4 S (1 at 1.98, 2 at 2.05 and 1 at 2.10 Å)", "S1": "2 Hf at 2.42 Å (88° apart) and 1 K at 3.54 Å", "S2": "1 P at 1.98 Å and 4 K (1 at 3.18, 1 at 3.20 and 2 at 3.71 Å)", "S3": "1 P at 2.10 Å, 2 Hf at 2.70 Å and 1 K at 3.52 Å", "S4": "1 P at 2.05 Å, 1 Hf at 2.55 Å (P–S–Hf 91°) and 1 K at 3.32 Å"}, "shortest_distances_of_other_pairs_Å": {"Hf–Hf": 3.35, "K–P": 3.97}, "lowest_mixture_of_other_formulas": [{"formula": "K2P2S6", "space_group": "P2_1/m", "share_of_atoms": 0.625, "formation_energy_eV_per_atom": -0.796, "structure_is_by_analogy": true}, {"formula": "HfS2", "space_group": "P-3m1", "share_of_atoms": 0.375, "formation_energy_eV_per_atom": -1.806}], "energy_above_that_mixture_meV_per_atom": -12}, "structure": {"cell": {"a": 17.888, "b": 7.366, "c": 6.3, "beta": 98.43}, "sites": [["K", "4i", 0.2252, 0, 0.2259], ["Hf", "4g", 0, 0.2274, 0], ["P", "4i", 0.3642, 0, 0.7777], ["S", "4i", 0.0653, 0, 0.8207], ["S", "4i", 0.2522, 0, 0.7389], ["S", "4i", 0.4111, 0, 0.1039], ["S", "8j", 0.0904, 0.275, 0.3477]], "relaxed_in": "r²SCAN+rVV10", "before_relaxation": {"source": "a guess, made by putting other elements into another crystal's structure, and relaxing or resizing it with learned potentials", "space_group": "C2/m", "cell": {"a": 18.156, "b": 7.416, "c": 6.449, "beta": 98.72}, "sites": [["K", "4i", 0.2227, 0, 0.222], ["Hf", "4g", 0, 0.2275, 0], ["P", "4i", 0.3655, 0, 0.7771], ["S", "4i", 0.0657, 0, 0.8303], ["S", "4i", 0.255, 0, 0.7353], ["S", "4i", 0.4119, 0, 0.0961], ["S", "8j", 0.0889, 0.2762, 0.3428]]}}, "notes_on_the_results": {"notes": ["Through its 6 S, Hf shares edges with 2 Hf and 2 P. Through its 4 S, P shares edges with 2 Hf. That count leaves out K.", "The relaxed crystal is itself among the listed phases, one built by analogy with a form of KTiPS₅.", "No moments survive from a start with parallel spins.", "The band gap is indirect, from a point near k = (0.05, 0.41, −0.5) to the zone-boundary point k = (1, 0, 0). The least direct gap lies at the zone-boundary point k = (1, 0, 0). Here k is in the reciprocal axes of the conventional cell."], "on_the_method": {"known_error": "On compounds with a large volume per atom in our tests, it missed measured formation enthalpies by 0.06 eV per atom and volumes by 1.7% on average. Its competing phases and elements may have used any of our builds. Put on one zero, their energies agreed within 0.13 meV per atom in nine of ten, but about one magnetic run in fifty ended in another state."}}, "run_times": {"relaxation_and_ground_state": ["The learned potential PET-MAD, first guess at the structure, which DFT may not use (16 atoms): 13 s on 4 vCPUs (AMD EPYC).", "r²SCAN+rVV10 single point, 2 runs (16 atoms): 12 s (16 k-points) and 19 s (24 k-points, spin-polarised) on 4 vCPUs (Intel Xeon).", "r²SCAN+rVV10 single point (16 atoms, 96 k-points): 14 s on 16 vCPUs (Intel Xeon).", "r²SCAN+rVV10 relaxation (16 atoms, 24 k-points, 8 steps): 9 s on 16 vCPUs (AMD EPYC).", "r²SCAN+rVV10 single point with band energies, 3 runs (16 atoms, 24 k-points): from 6 s (bands at 26 k-points) to 17 s (bands at 79 k-points) on 16 vCPUs (AMD EPYC), summing to 30 s.", "r²SCAN+rVV10+SOC single point with band energies (16 atoms, 16 k-points, bands at 13 k-points): 9 s on 16 vCPUs (AMD EPYC).", "Together these used 19 vCPU-minutes."]}}